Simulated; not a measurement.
{"formula": "K4Tb3ErSe8", "space_group": "R-3m", "property": "effective masses", "method": {"name": "r²SCAN+rVV10 without spin–orbit coupling or phonons, as the bare bands' conductivity masses, averaged over each edge's carriers at 300 K", "program": "Our DFT code and BoltzTraP2 26.3.1", "known_error": "We have no test with 4f electrons in the core, and in our tests against HSE06 with spin–orbit coupling, r²SCAN's mean masses were 8% off for the electrons of 12 semiconductors and 13% off for the holes of nine, which were mostly too light."}, "notes": ["A carrier's mass is the harmonic mean over directions.", "The distance to the next band is the least at one k-point, among the states within 0.1 eV of the edge.", "Real 4f levels, which are left out, can lie within the gap, and then take the place of a band edge.", "Spin–orbit coupling splits a degenerate valence top, and can make the holes' density-of-states mass lighter.", "The calculated cell is nearly 4 copies of a smaller one. That folds the bands, so the next band can be the same one, brought from another wavevector.", "The remaining notes are on the crystal's structure and ground state.", "Tb and Er are calculated as trivalent, with their 4f electrons held in the core, so those moments and levels are left out. Their PAW files are pslibrary's, regenerated with an added f projector that was set by agreement with VASP.", "The gap in r²SCAN+rVV10 is usually too narrow, but the 4f levels that are left out, above all Pr's and Tb's, can really lie inside a wide gap, and make the real one narrower still."], "values": {"electron_mass_mₑ": 0.56, "electron_masses_by_direction_mₑ": {"in the ab plane": 0.5, "along c": 0.75}, "electron_density_of_states_mass_mₑ": 1.1, "effective_density_of_conduction_states_at_300_K_per_cm3": 2.8e+19, "distance_to_the_next_conduction_band_eV": 0.01, "hole_mass_mₑ": 0.69, "hole_masses_by_direction_mₑ": {"in the ab plane": 0.5, "along c": 2.9}, "hole_density_of_states_mass_mₑ": 1.3, "effective_density_of_valence_states_at_300_K_per_cm3": 3.9e+19, "distance_to_the_next_valence_band_eV": 0.0}, "structure": {"cell": {"a": 8.343, "c": 22.661}, "sites": [["K", "3a", 0, 0, 0], ["K", "9e", 0.5, 0, 0], ["Tb", "9d", 0.5, 0, 0.5], ["Er", "3b", 0, 0, 0.5], ["Se", "6c", 0, 0, 0.2363], ["Se", "18h", 0.1652, 0.8348, 0.5692]], "relaxed_in": "r²SCAN+rVV10", "starting_structure": "a calculated one from the Alexandria database"}, "ground_state": {"method": "r²SCAN+rVV10", "program": "our DFT code", "energy_above_hull_meV_per_atom": 0, "magnetic_order_without_4f_moments": "none"}, "notes_on_the_results": {"notes": ["Two bands meet at the valence top, to within 5 meV."]}, "run_times": {"this_property": ["Our DFT code, r²SCAN+rVV10 single point with band energies, 6 runs (16 atoms, 25 k-points): from 11 s (bands at 19 k-points) to 59 s (bands at 320 k-points) on 16 vCPUs, summing to 3.9 min.", "BoltzTraP2, band interpolation and Boltzmann transport (16 atoms, 6 bands, 541 irreducible k-points): 10 s on 4 vCPUs (AMD EPYC).", "Together these used 63 vCPU-minutes."]}}